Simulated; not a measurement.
{"formula": "Ga2O3", "crystal": "β-Ga2O3", "space_group": "C2/m", "property": "how much a point defect lowers the lattice thermal conductivity", "of": {"defect": "Si between the atoms", "charge": 4, "unpaired_electrons": 0, "masses_amu": {"Si": 28.1}, "1e20_per_cm3_as_percent_of_the_atoms": 0.11}, "series": ["Defects between the atoms in β-Ga2O3, at a charge of +4, as scatterers of heat", "Si between the atoms in β-Ga2O3, at each charge, as a scatterer of heat", "Si between the atoms in different crystals, at a charge of +4, as a scatterer of heat"], "method": {"programs": "VASP 6.6.1 for the forces, phono3py 4.13 for three-phonon scattering and the Boltzmann equation, FourPhonon 1.3 for four-phonon scattering, and our own scripts for the sum over the three lowest branches, isotope scattering (by Tamura's formula), relaxations, force constants and T-matrix", "steps": ["The defect's spin and starting structure were taken from a separate search of ours in VASP, among several structures.", "It was relaxed in r²SCAN in supercells of 90 and 160 sites, and from r²SCAN's structure in HSE06 and in PBEsol in 90, each at that method's own lattice constants, in a uniform background charge. Its distances and stretching constants are given for the large supercell in r²SCAN, and for the small one in the other two.", "In each of those, force constants were calculated for the guest and its first neighbours, and for any far-moved or spin-bearing atoms and their neighbours, by moves of ±0.02 Å, with symmetry used for equivalent atoms. In r²SCAN's small supercell that was done for the nearest 19 atoms, out to about the second neighbours, and every method takes the outer ones' part from there. In r²SCAN's large supercell it was also done for 8 atoms at the ends of the bonds beyond those that the strain weakens most, and every method takes their part from there. HSE06 and PBEsol take the change from the small supercell to the large one from r²SCAN. Further out, to about 9 Å, the change in the force constants comes from the defect's strain and the pure crystal's third-order constants.", "Each phonon's rate of scattering is the T-matrix's, which holds to all orders for one defect in an endless crystal (after Mingo and others, 2010). It's averaged over the defect's orientations, multiplied by the concentration, and added to the phonon's other rates. A rate that is given for a frequency is a weighted mean over the phonons within about 12% of it, each scaled to it as the fourth power (or within about 20% and as the square, for the pure crystal's). So near a sharp resonance it can be far from the rate at that very frequency. Mass and bonds interfere, so their separate parts don't add up to the whole. A resonance here is a frequency at which one scattering channel's phase shift rises through an odd multiple of π/2, where that channel scatters as strongly as it can. It may be sharp or very broad, and is counted only if the shift goes on by at least 0.1π before it falls back. The shifts are found with the crystal's spectrum smoothed over about 0.2% of its highest frequency, so a resonance that needs a sharper feature of that spectrum, such as a flat band's edge, isn't counted. In 200 tests on coarser grids of frequencies and wavevectors, 96% gave the same result within 3%. In the others the lowest resonance moved by up to 60%, or was found on only one grid.", "The pure crystal was relaxed in each method, at 0 K and with no thermal expansion. HSE06's was relaxed in r²SCAN with the hybrid's change in the forces and stress added, as found in a supercell of 90 atoms.", "Its harmonic force constants come from moving each atom by ±0.02 Å, in r²SCAN in a supercell of 160 atoms. HSE06's and PBEsol's are those, plus the method's own difference from r²SCAN in 90 atoms. Each supercell has one k-point, away from Γ, and a cutoff of 420 eV. The dipoles' long-range part has VASP's Born charges in PBEsol, and the electronic permittivity in r²SCAN from our DFT code. It's multiplied by 1.05 in HSE06 and 0.91 in PBEsol, as fitted to their distant force constants.", "Its third- and fourth-order constants were fitted to the forces in small, randomly shaken supercells, in r²SCAN and in PBEsol. HSE06 has no fit of its own. It takes r²SCAN's, with the third order multiplied by 0.99, the ratio of the two methods' cubic forces in one shaken supercell.", "The conductivity is the lattice's alone, with three-phonon, four-phonon and natural isotope scattering, and is a mean over directions unless one is named. Relaxation times were summed over a mesh of 2,990 wavevectors, except in the three lowest branches, which our own script summed over 6,000 distinct ones that crowd towards Γ. There the three- and four-phonon rates are interpolated, with the three-phonon ones near Γ calculated on meshes two and four times as fine. For longer waves than were calculated, both are taken to fall as the square of the frequency. What the full solution of the Boltzmann equation adds to the relaxation times' result was taken from a mesh of 126 wavevectors, and the tunnelling between branches was added."], "known_error": "This method missed our pass mark against measurements at 300 K. For 11 impurities that give few free carriers, r²SCAN's added thermal resistivity is typically off by a factor of 1.6, either way, where the mark was 1.5. The worst three are off by 2.5 to 3, and the conductivity itself typically by 22%. Of 21 pairs of their samples that differ clearly, 15 are in the right order. A twelfth impurity gave no result. No oxide or interstitial is in that check. It's much worse for dopants that give free carriers. For five in Si, 3C-SiC and GaN, the measured added resistivity is typically four times r²SCAN's, and can be far more, probably because the carriers' own scattering is left out. So these values aren't those of a crystal with that many free carriers. The change in the force constants is cut off beyond the nearest atoms, in every method alike. Against r²SCAN's own forces for a frozen sound wave, on ten dopants, that put the bonds' part of the scattering off by about 10% in the middle of the acoustic band, and by a typical factor of 1.5 (2.7 at worst) at the lowest frequencies tested, either way. Against published calculations of 12 defects, r²SCAN's added resistivity is within 40% for nine. For three shallow dopants it's about two to four times smaller than theirs, which we haven't explained."}, "results": {"r²SCAN": {"mean_conductivity_at_300_K_without_free_carriers_W_per_m_K": {"pure": 19.0, "1e17 per cm³": 19.0, "1e18 per cm³": 18.6, "1e19 per cm³": 16.2, "1e20 per cm³": 9.2, "1e21 per cm³": 3.5}, "defects_per_cm3_that_lower_it_by": {"a tenth": 5.8e+18, "half": 9.1e+19}, "with_1e20_defects_per_cm3": {"fall_at_300_K_percent": 52, "added_thermal_resistivity_at_300_K_m_K_per_kW": 56, "conductivity_at_300_K_with_part_of_the_scattering_W_per_m_K": {"the change of the bonds alone, as if the guest had no mass": 9.2}, "other_conductivities_W_per_m_K": {"along a, at 300 K": {"pure": 14.1, "with_defects": 7.28}, "along b, at 300 K": {"pure": 24.5, "with_defects": 11.3}, "across a and b, at 300 K": {"pure": 18.6, "with_defects": 9.01}, "at 200 K": {"pure": 32.5, "with_defects": 11.9}, "at 400 K": {"pure": 13.6, "with_defects": 7.65}, "at 600 K": {"pure": 8.71, "with_defects": 5.8}, "with boundaries that limit free paths to 20 nm, at 300 K": {"pure": 6.17, "with_defects": 4.05}, "with boundaries that limit free paths to 100 nm, at 300 K": {"pure": 10.2, "with_defects": 5.42}, "with boundaries that limit free paths to 1000 nm, at 300 K": {"pure": 15.0, "with_defects": 6.85}}, "below_which_half_of_the_heat_is_carried_by_relaxation_times_at_300_K": {"frequency_THz": {"pure": 2.3}, "free_path_nm": {"pure": 79}}, "mean_scattering_rates_of_phonons_at_300_K_per_ns": {"1 THz": {"by_the_defects": 400, "by_their_bonds_alone": 380, "in_the_pure_crystal": 16}, "1.5 THz": {"by_the_defects": 190, "by_their_bonds_alone": 190, "in_the_pure_crystal": 36}, "2 THz": {"by_the_defects": 210, "by_their_bonds_alone": 200, "in_the_pure_crystal": 63}, "3 THz": {"by_the_defects": 320, "by_their_bonds_alone": 320, "in_the_pure_crystal": 130}, "4 THz": {"by_the_defects": 230, "by_their_bonds_alone": 230, "in_the_pure_crystal": 210}, "6 THz": {"by_the_defects": 230, "by_their_bonds_alone": 230, "in_the_pure_crystal": 320}}}, "lowest_resonance": {"frequency_THz": 1.1}, "the_guest's_neighbours": [{"to": "1 O", "distance_Å": 1.62, "stretching_constant_eV_per_Å2": 24.6}, {"to": "3 O", "distance_Å": 1.66, "stretching_constant_eV_per_Å2": 19.6}], "principal_stiffnesses_against_moving_that_atom_alone_eV_per_Å2": {"Si": [38.8, 41.3, 48.2]}}, "HSE06": {"mean_conductivity_at_300_K_without_free_carriers_W_per_m_K": {"pure": 16.4, "1e17 per cm³": 16.4, "1e18 per cm³": 15.9, "1e19 per cm³": 13.7, "1e20 per cm³": 7.66, "1e21 per cm³": 2.68}, "defects_per_cm3_that_lower_it_by": {"a tenth": 4.7e+18, "half": 8.3e+19}, "with_1e20_defects_per_cm3": {"fall_at_300_K_percent": 53, "added_thermal_resistivity_at_300_K_m_K_per_kW": 70, "conductivity_at_300_K_with_part_of_the_scattering_W_per_m_K": {"the change of the bonds alone, as if the guest had no mass": 7.64}, "other_conductivities_W_per_m_K": {"along a, at 300 K": {"pure": 12.1, "with_defects": 5.9}, "along b, at 300 K": {"pure": 20.9, "with_defects": 9.69}, "across a and b, at 300 K": {"pure": 16.3, "with_defects": 7.38}, "at 200 K": {"pure": 27.7, "with_defects": 9.53}, "at 400 K": {"pure": 11.8, "with_defects": 6.47}, "at 600 K": {"pure": 7.61, "with_defects": 5.0}, "with boundaries that limit free paths to 20 nm, at 300 K": {"pure": 5.65, "with_defects": 3.85}, "with boundaries that limit free paths to 100 nm, at 300 K": {"pure": 9.04, "with_defects": 5.07}, "with boundaries that limit free paths to 1000 nm, at 300 K": {"pure": 13.1, "with_defects": 6.2}}, "below_which_half_of_the_heat_is_carried_by_relaxation_times_at_300_K": {"frequency_THz": {"pure": 2.2}, "free_path_nm": {"pure": 74}}, "mean_scattering_rates_of_phonons_at_300_K_per_ns": {"1 THz": {"by_the_defects": 220, "by_their_bonds_alone": 240, "in_the_pure_crystal": 21}, "1.5 THz": {"by_the_defects": 110, "by_their_bonds_alone": 120, "in_the_pure_crystal": 47}, "2 THz": {"by_the_defects": 220, "by_their_bonds_alone": 230, "in_the_pure_crystal": 82}, "3 THz": {"by_the_defects": 300, "by_their_bonds_alone": 310, "in_the_pure_crystal": 160}, "4 THz": {"by_the_defects": 240, "by_their_bonds_alone": 240, "in_the_pure_crystal": 280}, "6 THz": {"by_the_defects": 230, "by_their_bonds_alone": 230, "in_the_pure_crystal": 380}}}, "lowest_resonance": {"frequency_THz": 0.67}, "the_guest's_neighbours": [{"to": "1 O", "distance_Å": 1.62, "stretching_constant_eV_per_Å2": 24.4}, {"to": "3 O", "distance_Å": 1.65, "stretching_constant_eV_per_Å2": 20.1}], "principal_stiffnesses_against_moving_that_atom_alone_eV_per_Å2": {"Si": [40.2, 42.9, 49.1]}}, "PBEsol": {"mean_conductivity_at_300_K_without_free_carriers_W_per_m_K": {"pure": 17.2, "1e17 per cm³": 17.2, "1e18 per cm³": 16.8, "1e19 per cm³": 14.7, "1e20 per cm³": 8.44, "1e21 per cm³": 3.19}, "defects_per_cm3_that_lower_it_by": {"a tenth": 6e+18, "half": 9.5e+19}, "with_1e20_defects_per_cm3": {"fall_at_300_K_percent": 51, "added_thermal_resistivity_at_300_K_m_K_per_kW": 60, "conductivity_at_300_K_with_part_of_the_scattering_W_per_m_K": {"the change of the bonds alone, as if the guest had no mass": 8.43}, "other_conductivities_W_per_m_K": {"along a, at 300 K": {"pure": 12.5, "with_defects": 6.56}, "along b, at 300 K": {"pure": 22.4, "with_defects": 10.5}, "across a and b, at 300 K": {"pure": 16.8, "with_defects": 8.21}, "at 200 K": {"pure": 29.1, "with_defects": 10.8}, "at 400 K": {"pure": 12.3, "with_defects": 7.02}, "at 600 K": {"pure": 7.93, "with_defects": 5.34}, "with boundaries that limit free paths to 20 nm, at 300 K": {"pure": 5.83, "with_defects": 3.88}, "with boundaries that limit free paths to 100 nm, at 300 K": {"pure": 9.48, "with_defects": 5.16}, "with boundaries that limit free paths to 1000 nm, at 300 K": {"pure": 13.8, "with_defects": 6.44}}, "below_which_half_of_the_heat_is_carried_by_relaxation_times_at_300_K": {"frequency_THz": {"pure": 2.2}, "free_path_nm": {"pure": 72}}, "mean_scattering_rates_of_phonons_at_300_K_per_ns": {"1 THz": {"by_the_defects": 460, "by_their_bonds_alone": 440, "in_the_pure_crystal": 18}, "1.5 THz": {"by_the_defects": 160, "by_their_bonds_alone": 170, "in_the_pure_crystal": 40}, "2 THz": {"by_the_defects": 210, "by_their_bonds_alone": 210, "in_the_pure_crystal": 70}, "3 THz": {"by_the_defects": 290, "by_their_bonds_alone": 290, "in_the_pure_crystal": 140}, "4 THz": {"by_the_defects": 220, "by_their_bonds_alone": 220, "in_the_pure_crystal": 230}, "6 THz": {"by_the_defects": 250, "by_their_bonds_alone": 250, "in_the_pure_crystal": 350}}}, "lowest_resonance": {"frequency_THz": 1.1}, "the_guest's_neighbours": [{"to": "1 O", "distance_Å": 1.63, "stretching_constant_eV_per_Å2": 23.1}, {"to": "3 O", "distance_Å": 1.67, "stretching_constant_eV_per_Å2": 18.7}], "principal_stiffnesses_against_moving_that_atom_alone_eV_per_Å2": {"Si": [36.7, 38.6, 45.6]}}}, "agreement": "At 300 K, 1e20 of these defects per cm³ lower the mean conductivity by 52% in r²SCAN, 53% in HSE06 and 51% in PBEsol. So the methods roughly agree on the added resistivity, whose largest value is 1.24 times the smallest. The lowest resonance is at 1.1 THz in r²SCAN, 0.67 THz in HSE06 and 1.1 THz in PBEsol.", "structure": {"host": {"cell_in_Å": {"r²SCAN": {"a": 12.276, "b": 3.047, "c": 5.822, "β": 103.8}, "HSE06": {"a": 12.285, "b": 3.042, "c": 5.807, "β": 103.736}, "PBEsol": {"a": 12.273, "b": 3.049, "c": 5.811, "β": 103.733}}, "sites_in_r²SCAN": [["Ga", "4i", 0.0907, 0.0, 0.295], ["Ga", "4i", 0.3412, 0.0, 0.1853], ["O", "4i", 0.1647, 0.0, 0.6094], ["O", "4i", 0.1733, 0.0, 0.0629], ["O", "4i", 0.4963, 0.0, 0.7561]], "starting_structure": "a measured one from the Crystallography Open Database"}, "the_guest's_place_in_r²SCAN_as_fractions_of_the_cell": [0.246, 0.0, 0.384], "nearby_atoms_in_r²SCAN_in_Å_from_the_guest_with_x_along_a_and_y_in_the_plane_of_a_and_b": [["Si", 0.0, 0.0, 0.0], ["O", -1.13, 0.0, 1.16], ["O", -0.57, 0.0, -1.56], ["O", 0.96, -1.34, 0.14], ["O", 0.96, 1.34, 0.14], ["Ga", -2.48, 0.0, -1.56], ["Ga", 1.63, -1.53, 1.93], ["Ga", 1.63, 1.53, 1.93], ["Ga", 2.33, 0.0, -1.86], ["Ga", -1.68, -1.54, 2.43], ["Ga", -1.68, 1.55, 2.43], ["O", 2.61, 0.0, 2.14], ["O", -2.9, 1.56, -0.73], ["O", -2.9, -1.56, -0.73]]}, "notes": {"on all the methods": ["These values are for this defect alone, spread at random, with no clusters or precipitates. The higher concentrations may be far more than the crystal can dissolve.", "A charged defect comes with free carriers or with other defects that balance its charge, and their own scattering is left out, as is any heat that carriers conduct. For a shallow dopant, the free carriers can scatter more than the dopant does.", "The charge's pull on the ions is included only within the supercell. In 16 tests in r²SCAN, carrying it on to 11 Å by Coulomb's law typically raised the added resistivity by about 10% (from −4 to +21%), so it's probably a little low here, unless other charges screen that pull. The rates at the lowest frequencies typically rose by half, and at most nearly threefold, while some others fell. In 56 more tests it moved the lowest resonance by over 10% in about a tenth, and at most by a factor of two.", "Spin–orbit coupling is left out.", "In r²SCAN, the added resistivity at 1e20 per cm³ changes by 5.4% without the finest mesh of wavevectors, by relaxation times, and by 0.58% if the second neighbours' own force constants come from the strain alone.", "One of the pure crystal's shear moduli can be found from its long waves in two ways, which elasticity requires to agree. As speeds of sound, they differ by 8% in r²SCAN, probably from errors in the supercell's most distant force constants. ", "The pure crystal's own force constants and scattering rates were calculated once beforehand, in 1,291 core-hours, which the runs below leave out.", "VASP prints its BRMIX warning once in a charged cell's first, rough run, since that starts from neutral atoms' density. That one is harmless."], "on r²SCAN": ["One distortion of the atoms around the defect is nearly unstable, with 4.9% of its stiffness in the pure crystal. Small errors in the force constants then matter much, so these values are rough."], "on HSE06": ["One distortion of the atoms around the defect is nearly unstable, with 2.3% of its stiffness in the pure crystal. Small errors in the force constants then matter much, so these values are rough."], "on PBEsol": ["One distortion of the atoms around the defect is nearly unstable, with 4.5% of its stiffness in the pure crystal. Small errors in the force constants then matter much, so these values are rough."]}, "run_times": ["r²SCAN relaxation in VASP, 2 runs (91 atoms): 1,254 to 1,631 s each on 16 vCPUs (AMD EPYC).", "r²SCAN force constants in VASP, 7 runs (91 atoms): 1,744 to 2,934 s each on 16 vCPUs (AMD EPYC, Intel Xeon).", "the change in the force constants, and the supercell's stability, 5 runs: 1 to 3 s each on 4 vCPUs (AMD EPYC, Intel Xeon).", "r²SCAN relaxation in VASP, 3 runs (161 atoms): 868 to 2,049 s each on 32 vCPUs (AMD EPYC, Intel Xeon).", "r²SCAN force constants in VASP, 15 runs (161 atoms): 1,767 to 4,224 s each on 32 vCPUs (AMD EPYC, Intel Xeon).", "the T-matrix, and the Boltzmann equation in phono3py, 3 runs: 168 to 219 s each on 16 vCPUs (AMD EPYC, Intel Xeon).", "the scattering's phase shifts, for any resonances, 3 runs: 134 to 149 s each on 16 vCPUs (AMD EPYC).", "HSE06 relaxation in VASP, 3 runs (91 atoms): 1,396 to 2,262 s each on 32 vCPUs (AMD EPYC).", "HSE06 force constants in VASP, 11 runs (91 atoms): 2,497 to 4,264 s each on 32 vCPUs (AMD EPYC, Intel Xeon).", "PBEsol relaxation in VASP (91 atoms): 769 s on 16 vCPUs (AMD EPYC).", "PBEsol force constants in VASP, 2 runs (91 atoms): 1,771 to 2,936 s each on 16 vCPUs (AMD EPYC)."]}